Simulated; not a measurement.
{"formula": "C13H10CuN2O4", "space_group": "P2_1", "property": "orbital make-up of the electronic states", "method": {"name": "r²SCAN+rVV10, with Löwdin's projections of the states", "program": "our DFT code", "known_error": "In our tests on 61 crystals, our DFT code and VASP agreed within 0.05 eV on a centre and 1 point on a share nine times in ten, but another choice of orbitals often changes a share by 10 to 60% of itself, and typically moves a centre by 0.1 eV, or by 0.3 for an early metal's d and 0.7 for a metal's p."}, "notes": ["Our DFT code projects the states on free atoms' orbitals, made orthogonal by Löwdin's method, and our own script averages over energy, so counts and shares are approximate.", "A shell's centre is the mean energy of the middle 80% of its filled states, over all its element's atoms, and its marks are the means around their 10% and 90% points. Its count includes its share of the bonds, so a formally empty shell has one too.", "Energies are from the valence-band top, and states are counted down to −12 eV. A shell may have gaps between its marks, so its centre is a mean and needn't be a level. Weight in a distant band can pull a mark far out, and the centre too.", "The shares of the highest filled and the lowest empty state are means over any states that are degenerate with them. Those within 0.3 eV can differ, since a flatter band nearby can outweigh that state.", "The rest of the states lies in shells that aren't named, such as most elements' outer s, or in no orbital, as between the atoms. Most metals' empty p shells aren't projected on, so their neighbours' counts and shares take in part of that weight.", "The remaining notes are on the crystal's structure and ground state.", "r²SCAN binds monovalent Cu in oxides too weakly against divalent Cu and the metal, by about 0.1 eV for each Cu atom in our test against measurement. So it makes Cu₂O unstable against CuO and Cu, though the real one is stable.", "Without a U, the gap in r²SCAN+rVV10 of a compound with moments on an open d shell can be several times too narrow.", "r²SCAN+rVV10 can choose the wrong magnetic order, or give one to a crystal that really has none."], "caution": "Some of these results are doubtful; see the notes after them.", "values": {"filled_shells": {"N 2p": {"electrons_per_atom": 3.7, "centre_eV": -4.57, "lower_mark_eV": -10.7, "upper_mark_eV": -1.1}, "H 1s": {"electrons_per_atom": 0.7, "centre_eV": -6.08, "lower_mark_eV": -10.2, "upper_mark_eV": -3.1}, "Cu 3d": {"electrons_per_atom": 9.2, "centre_eV": -1.98, "lower_mark_eV": -4.3, "upper_mark_eV": -0.4}, "C 2p": {"electrons_per_atom": 2.6, "centre_eV": -5.26, "lower_mark_eV": -9.6, "upper_mark_eV": -1.4}, "O 2p": {"electrons_per_atom": 4.7, "centre_eV": -4.24, "lower_mark_eV": -8.2, "upper_mark_eV": -1.3}}, "shares_within_0.3_eV_of_the_valence_band_top_percent": {"Cu 3d": 47, "O 2p": 26, "N 2p": 12, "C 2p": 9, "H 1s": 1, "the rest": 6}, "shares_within_0.3_eV_of_the_conduction_band_bottom_percent": {"Cu 3d": 63, "O 2p": 29, "C 2p": 4, "the rest": 4}, "shares_of_the_highest_filled_state_percent": {"Cu 3d": 58, "N 2p": 22, "O 2p": 8, "C 2p": 4, "H 1s": 1, "the rest": 8}, "shares_of_the_lowest_empty_state_percent": {"Cu 3d": 64, "O 2p": 27, "C 2p": 3, "the rest": 5}, "other_spins_edge_below_the_valence_band_top_eV": 0.15, "other_spins_edge_above_the_conduction_band_bottom_eV": 1.57, "top_and_bottom_have_opposite_spins": false}, "structure": {"cell": {"a": 6.635, "b": 6.072, "c": 14.333, "beta": 97.74}, "sites": [["N", "2a", 0.1088, 0, 0.1148], ["N", "2a", 0.1789, 0.1164, 0.2744], ["H", "2a", 0.0547, 0.2451, 0.0137], ["H", "2a", 0.1193, 0.552, 0.1289], ["H", "2a", 0.1656, 0.7951, 0.2305], ["H", "2a", 0.1908, 0.4511, 0.3018], ["H", "2a", 0.2754, 0.8665, 0.5785], ["H", "2a", 0.274, 0.3313, 0.7557], ["H", "2a", 0.354, 0.6469, 0.701], ["H", "2a", 0.3234, 0.257, 0.9267], ["H", "2a", 0.4082, 0.572, 0.8725], ["H", "2a", 0.386, 0.8773, 0.9859], ["Cu", "2a", 0.2319, 0.967, 0.4165], ["C", "2a", 0.0832, 0.1456, 0.5696], ["C", "2a", 0.0953, 0.2114, 0.0884], ["C", "2a", 0.1281, 0.3826, 0.1525], ["C", "2a", 0.1519, 0.9642, 0.2068], ["C", "2a", 0.1677, 0.3273, 0.2469], ["C", "2a", 0.2795, 0.0282, 0.6127], ["C", "2a", 0.3095, -0.0062, 0.7171], ["C", "2a", 0.3044, 0.1656, 0.7813], ["C", "2a", 0.3468, 0.7802, 0.7511], ["C", "2a", 0.3333, 0.1233, 0.8774], ["C", "2a", 0.3775, 0.7384, 0.8473], ["C", "2a", 0.3695, 0.9099, 0.9109], ["C", "2a", 0.449, 0.1565, 0.5731], ["O", "2a", 0.0178, 0.7474, 0.3764], ["O", "2a", 0.0393, 0.1367, 0.4811], ["O", "2a", 0.4314, 0.7695, 0.3708], ["O", "2a", 0.4541, 0.1444, 0.4855]], "relaxed_in": "r²SCAN+rVV10", "starting_structure": "a measured one from the Crystallography Open Database"}, "ground_state": {"method": "r²SCAN+rVV10", "program": "our DFT code", "energy_above_hull_meV_per_atom": 238, "magnetic_order": "ferromagnetic", "kind_of_order_is_decided_in_this_method": false}, "notes_on_the_results": {"notes": ["What a shell has below the lowest energy that is counted, as in the 2s bands of N, O and F, is left out, so its count can be short. That limit may run through a band here, so the marks and centres of N 2p and H 1s may depend on it.", "The remaining notes are on the crystal's structure and ground state.", "The magnetic order is undecided, since the lowest states are too close to rank with confidence."]}, "run_times": {"this_property": ["Our DFT code, r²SCAN+rVV10 single point with density of states (60 atoms, 48 k-points, 324-point k-mesh for the density of states, spin-polarised): 7.7 min on 16 vCPUs (AMD EPYC)."]}}